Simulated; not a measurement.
{"formula": "V5Mo4Re", "space_group": "P4/mmm", "property": "Bader charges", "method": {"name": "r²SCAN, with Bader's analysis of the density", "program": "our DFT code", "known_error": "In our tests on over 100 crystals, our DFT code's and VASP's mean charges of an element differed by 0.01 e in the median, and by about 0.3 e at most, in perchlorates, where our DFT code's match a calculation with all the electrons."}, "notes": ["Sites are numbered by element in the order of the structure's list, and are given only where an element's atoms differ by 0.05 e or more.", "A Bader charge is not an oxidation state: in a salt it's usually smaller, and in an alloy it also counts how the atoms share the space.", "Our own script averages the atoms' charges, and gives any maximum of the density on a bond between two like atoms of a non-metal or metalloid to those atoms.", "Electrons between the atoms, as in an electride, count as an atom's unless the density has a maximum there.", "The values leave out spin–orbit coupling."], "values": {"mean_charges_e": {"V": 0.73, "Mo": -0.61, "Re": -1.19}, "charges_of_unlike_sites_e": {"V1": 0.64, "V2": 0.65, "V3": 0.85, "Mo1": -0.64, "Mo2": -0.58}, "mean_basin_volumes_Å3": {"V": 10.4, "Mo": 17.6, "Re": 19.4}}, "structure": {"cell": {"a": 3.047, "c": 15.272}, "sites": [["V", "1a", 0, 0, 0], ["V", "2g", 0, 0, 0.2011], ["V", "2g", 0, 0, 0.4018], ["Mo", "2h", 0.5, 0.5, 0.1005], ["Mo", "2h", 0.5, 0.5, 0.3012], ["Re", "1d", 0.5, 0.5, 0.5]], "relaxed_in": "r²SCAN", "starting_structure": "a calculated one from the Alexandria database"}, "ground_state": {"method": "r²SCAN", "program": "our DFT code", "energy_above_hull_meV_per_atom": 9, "magnetic_order": "none"}, "run_times": {"this_property": ["Our DFT code, r²SCAN single point with Bader charges (10 atoms, 676 k-points): 15 s on 4 vCPUs (AMD EPYC)."]}}